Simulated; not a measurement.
{"formula": "ScHf4NbSi4", "space_group": "P4/m", "property": "relaxed structure and formation energy", "method": {"name": "r²SCAN", "program": "dft", "known_error": "On alloys and other crystals with few anions or none in our tests, it missed measured formation enthalpies by 0.05 eV per atom and volumes by 1.5% on average. Its competing phases and elements may have used any of our builds. Put on one zero, their energies agreed within 0.13 meV per atom in nine of ten, but about one magnetic run in fifty ended in another state."}, "notes": ["A learned potential took the relaxation's first steps, and DFT finished it. No distortion of lower symmetry was looked for, except any that an order of spins or orbitals brings, so the crystal may be unstable against one.", "The values with spin–orbit coupling rest on a further run, with no atom moved and the spins started along c. All the others leave it out.", "The hull is built from a list of measured and predicted phases of these elements, in the same method. Most of those were relaxed by a learned potential and then loosely by DFT, which in a few left the potential's cell as it was.", "In our tests the cohesive energies of 22 transition metals missed by 0.4 eV per atom on average, and a compound carries its elements' errors in proportion.", "The states at the Fermi level are averaged over about 0.1 eV.", "Our list of phases has no other structure of this formula, so none was compared."], "caution": "Some of these results are doubtful; see the notes after them.", "structure": {"cell": {"a": 6.917, "c": 3.702}, "sites": [["Sc", "1a", 0, 0, 0], ["Hf", "4k", 0.182, 0.3343, 0.5], ["Nb", "1c", 0.5, 0.5, 0], ["Si", "4j", 0.1241, 0.6241, 0]], "relaxed_in": "r²SCAN", "before_relaxation": {"source": "a calculated one, made by putting other elements into a structure from the Materials Project or the Crystallography Open Database and relaxing it with the learned potential PET-OMat", "space_group": "P4/m", "cell": {"a": 6.921, "c": 3.73}, "sites": [["Sc", "1a", 0, 0, 0], ["Hf", "4k", 0.1817, 0.3329, 0.5], ["Nb", "1c", 0.5, 0.5, 0], ["Si", "4j", 0.1235, 0.6247, 0]]}}, "values": {"formation_energy_eV_per_atom": -0.82, "energy_above_hull_meV_per_atom": 30, "cohesive_energy_eV_per_atom": 6.28, "band_gap_eV": 0.0, "states_at_fermi_level_per_eV_per_atom": 0.62, "unenhanced_sommerfeld_coefficient_mJ_per_K2_per_mol_of_atoms": 1.47, "density_g_per_cm3": 9.04, "volume_Å3_per_atom": 17.71, "magnetic_order": "ferromagnetic", "kind_of_order_is_decided_in_this_method": true, "net_moment_μB_per_formula_unit": 0.73, "formation_energy_with_spin_orbit_eV_per_atom": -0.822, "band_gap_with_spin_orbit_eV": 0.0, "states_at_fermi_level_with_spin_orbit_per_eV_per_atom": 0.7, "dimensions_of_bonding": 3, "is_polar": false, "nearest_neighbours_Å": {"Si–Si": 2.43, "Hf–Si": 2.71, "Nb–Si": 2.74, "Sc–Si": 2.74}, "neighbours": {"Sc": "4 Si at 2.74 Å and 8 Hf at 3.22 Å [distorted cuboctahedron]", "Hf": "6 Si (2 at 2.71, 2 at 2.76 and 2 at 2.83 Å), 2 Nb at 3.10 Å, 2 Sc at 3.22 Å and 3 Hf (1 at 3.41 and 2 at 3.51 Å)", "Nb": "4 Si at 2.74 Å and 8 Hf at 3.10 Å [distorted cuboctahedron]", "Si": "1 Si at 2.43 Å, 6 Hf (2 at 2.71, 2 at 2.76 and 2 at 2.83 Å), 1 Sc at 2.74 Å and 1 Nb at 2.74 Å"}, "shortest_distances_of_other_pairs_Å": {"Sc–Sc": 3.7, "Nb–Nb": 3.7}, "lowest_mixture_of_other_formulas": [{"formula": "Hf2NbSi2", "space_group": "P4/mbm", "share_of_atoms": 0.5, "formation_energy_eV_per_atom": -0.863, "structure_is_from": "OQMD"}, {"formula": "Hf3Si2", "space_group": "P4/mbm", "share_of_atoms": 0.333, "formation_energy_eV_per_atom": -0.843, "structure_is_from": "the Materials Project"}, {"formula": "Sc5Si3", "space_group": "P6_3/mcm", "share_of_atoms": 0.133, "formation_energy_eV_per_atom": -0.81, "structure_is_from": "the Materials Project"}, {"formula": "ScSi", "space_group": "Cmcm", "share_of_atoms": 0.033, "formation_energy_eV_per_atom": -0.87, "structure_is_from": "the Materials Project"}], "energy_above_that_mixture_meV_per_atom": 30}, "notes_on_the_results": {"notes": ["The formation energy is relative to hcp Sc (ferromagnetic in r²SCAN, unlike the real metal; the moments lower that metal by about 40 meV per Sc atom), hcp Hf, bcc Nb and diamond Si.", "DFT often gives a metal weak moments that the real one lacks, so this one's may not be real."]}, "run_times": {"relaxation_and_ground_state": ["r²SCAN single point, 11 runs: from 11 s (10 atoms, 180 k-points, light settings) to 4.9 min (20 atoms, 90 k-points, spin-polarised, light settings) on 4 vCPUs (Intel Xeon), summing to 15 min.", "r²SCAN relaxation (10 atoms, 216 k-points, spin-polarised, 4 steps): 13 s on 16 vCPUs (Intel Xeon Platinum 8488C).", "r²SCAN single point with band energies (10 atoms, 450 k-points, bands at 189 k-points, spin-polarised): 36 s on 16 vCPUs (AMD EPYC).", "r²SCAN single point with density of states (10 atoms, 108 k-points, 864-point k-mesh for the density of states, spin-polarised): 3 s on one H100 GPU.", "r²SCAN+SOC single point with density of states (10 atoms, 108 k-points, 864-point k-mesh for the density of states): 11 min on 4 vCPUs (Intel Xeon 6975P-C).", "Together these used 1.9 vCPU-hours and 3 s of an H100."]}}